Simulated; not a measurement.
{"formula": "La2Co2O3Se2", "space_group": "I4/mmm", "property": "magnetic ordering temperature, exchange couplings and magnons", "method": {"name": "r²SCAN fit to collinear orders' energies, with a classical Monte Carlo", "program": "The DFT code and UppASD 6.0.2", "known_error": "On insulators in our tests, it came within a quarter of the measured ordering temperature for 8 of 17, and was mostly too high."}, "notes": ["These values belong to the calculated collinear order, which may well not be the real one, and another order would have others.", "The couplings are from the energies of collinear orders, with the relaxed crystal held. 13 runs were made, in cells of up to 36 atoms. The k-meshes have 45 to 147 points. The order's distortion, which is averaged out of the structure, is left out of these runs too. It lowers the calculated order, so the model can understate that order's stability and its ordering temperature.", "The Curie–Weiss temperature is much rougher than an ordering temperature, and can have the wrong sign where couplings compete.", "With the same couplings, quantum spins S would have mean-field and Curie–Weiss temperatures (S + 1)/S times as large as these classical ones.", "The remaining notes are on the crystal's structure and ground state.", "r²SCAN can choose the wrong magnetic order, or give one to a crystal that really has none.", "r²SCAN puts the magnetic metals Cr, Fe and Co too low in energy beside many of their compounds, so this crystal's energy above the hull may be too high."], "caution": "Some of these results are doubtful; see the notes after them.", "values": {"neel_temperature_K": null}, "structure": {"cell": {"a": 4.062, "c": 18.537}, "sites": [["La", "4e", 0, 0, 0.1834], ["Co", "4c", 0, 0.5, 0], ["O", "2a", 0, 0, 0], ["O", "4d", 0, 0.5, 0.25], ["Se", "4e", 0, 0, 0.4063]], "relaxed_in": "r²SCAN", "starting_structure": "a measured one from the Crystallography Open Database"}, "measured": ["The measured magnetic order is antiferromagnetic, noncollinear, with k = (1/2, 1/2, 0), at 10 K, by neutron diffraction, on a powder (Fuwa et al., Journal of the American Chemical Society, 2010).", "The measured Néel temperature is 220 K, by magnetic susceptibility, on a polycrystal (Wang et al., Journal of the American Chemical Society, 2010).", "A real order can be non-collinear, or repeat over a longer distance than any of the few arrangements that are calculated."], "ground_state": {"method": "r²SCAN", "program": "dft", "energy_above_hull_meV_per_atom": 33, "magnetic_order": "antiferromagnetic"}, "notes_on_the_results": {"notes": ["The fit is too poor for any of the figures below to be given as a value. Such a misfit comes from couplings of more than two spins, from orbitals that are filled differently in different orders, or from longer couplings than could be fitted.", "They are fitted to E = −Σ J e·e over pairs of unit vectors, so a positive J favours parallel spins. There are 5 couplings, out to 9.3 Å, which take in those of longer bonds. Of the couplings, 3 are too small to tell from none, and taken as none. The fit has no separate term for one bond within that reach. The fit misses the energies by 20 meV per spin, where those energies span 84 meV per spin. The spins are Co 3.0 μB, by the orders' net moments.", "The chief couplings in meV, each with the first atom's number of such neighbours and how their spins lie: Co–Co −13.0 (4 at 2.87 Å, half opposed), +28.5 (2 at 4.06 Å, parallel).", "All of one atom's couplings add up to: Co +57.1 meV. In such a sum each counts as positive where it favours this order. In the model, parallel spins lie 26 meV per spin above this order, with the structure held.", "Cooled in UppASD, the model ends in a spiral or canted state, 26 meV per spin below this order. That gain is 47.7% of the cooled state's energy. In that state the Co–Co pairs at 2.87 Å that are parallel in this order have a mean cosine of −1.00. The gain is under twice what the fit misses its own energies by, so it doesn't show which state is really lower.", "In a classical Monte Carlo (UppASD) the cooled state orders at 211 K, against 423 K in mean field. That state isn't the collinear order that was calculated. In one direction its order has next to no stiffness, since its layers or chains are hardly coupled or since couplings cancel, and a lone layer or chain of such spins never quite orders. So the Monte Carlo's figure is only an estimate: the temperature at which the order spreads across the finite sample that was simulated, or across one of its layers. Whether and where the real crystal orders would depend on its anisotropy and on quantum fluctuations, which are left out. The Curie–Weiss temperature is +19 K.", "The remaining notes are on the crystal's structure and ground state.", "In its magnetic order, a distortion shifts atoms by up to 0.02 Å, which is averaged out in the structure that is given.", "Without a U, the gap in r²SCAN of a compound with moments on an open d shell can be several times too narrow."]}, "run_times": {"this_property": ["r²SCAN single point, 5 runs (spin-polarised): from 14 s (18 atoms, 80 k-points) to 58 s (36 atoms, 45 k-points) on 16 vCPUs (AMD EPYC), summing to 2.1 min.", "r²SCAN single point, 8 runs (spin-polarised): from 12 s (9 atoms, 147 k-points) to 34 s (18 atoms, 75 k-points) on 4 vCPUs, summing to 2.7 min.", "UppASD, classical Heisenberg Monte Carlo temperature scan with the model's ground state (8 spins and 24 couplings per cell, supercells of some thousands of spins): 93 s on 16 vCPUs (Intel Xeon).", "Together these used 70 vCPU-minutes."]}}